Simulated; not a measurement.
{"formula": "YTa3O9", "space_group": "P2_1/m", "property": "band gap", "method": {"name": "HSE06, without phonons or spin–orbit coupling, but for the values that name the coupling", "program": "dft", "known_error": "In our tests on 35 oxides of early transition metals to which it gave over 4 eV, HSE06's gap was always wider than the measured one, mostly an edge of absorption, by 1.0 eV on average."}, "notes": ["The change that spin–orbit coupling makes to the gap is from HSE06 made self-consistent with it.", "Coordinates of k are in the reciprocal axes of the conventional cell."], "caution": "The crystal's structure or ground state is in some doubt; see the notes after the results.", "structure": {"cell": {"a": 5.261, "b": 7.449, "c": 8.22, "beta": 92.45}, "sites": [["Y", "2e", 0.0339, 0.25, 0.435], ["Ta", "2a", 0, 0, 0], ["Ta", "4f", 0.4724, 0.0076, 0.6977], ["O", "2e", 0.0994, 0.25, 0.979], ["O", "2e", 0.3358, 0.25, 0.6547], ["O", "2e", 0.4232, 0.25, 0.3125], ["O", "4f", 0.148, 0.5642, 0.7843], ["O", "4f", 0.2589, 0.5428, 0.467], ["O", "4f", 0.3254, 0.556, 0.1196]], "relaxed_in": "r²SCAN", "starting_structure": "a calculated one from the Materials Project"}, "values": {"band_gap_eV": 4.93, "gap_type": "indirect", "valence_top_at": "Γ", "conduction_bottom_at": "zone-boundary point k = (0, 0, 0.5)", "least_direct_gap_eV": 5.09, "least_direct_gap_at": "Γ", "band_gap_with_spin_orbit_eV": 4.89, "least_direct_gap_with_spin_orbit_eV": 5.04}, "ground_state": {"method": "r²SCAN", "program": "dft", "energy_above_hull_meV_per_atom": 1, "band_gap_eV": 3.91, "band_gap_with_spin_orbit_eV": 3.86, "magnetic_order": "none"}, "notes_on_the_results": {"notes": ["The remaining notes are on the crystal's structure and ground state.", "Learned potentials relaxed some other structures of this formula and put them higher, and DFT didn't calculate them, so one may still be lower."]}, "run_times": {"this_property": ["HSE06 single point with band energies, 2 runs (26 atoms): 61 s (18 k-points, bands at 1 k-point) and 3.0 min (16 k-points, bands at 5 k-points) on 16 vCPUs (AMD EPYC).", "HSE06+SOC single point with band energies (26 atoms, 18 k-points, bands at 1 k-point): 5.6 min on 32 vCPUs (AMD EPYC).", "Together these used 4.0 vCPU-hours."]}}